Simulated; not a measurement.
{"formula": "TlAg2PO4", "space_group": "I222", "property": "refractive index and optical absorption", "method": {"name": "r²SCAN by independent particles, moved to HSE06's gap, without excitons, local fields, phonons or spin–orbit coupling", "program": "dft", "known_error": "In our tests on 54 crystals with direct gaps over 1.2 eV, it missed the refractive index measured below the gap by 3% on average, while Abbe numbers were about a quarter too high, and absorption near the edge was often only half the measured."}, "notes": ["Local fields, which are strong in a molecule or a molecular ion, would lower the index most along its bonds, and can halve the birefringence. If p, d or f levels of Tl form a band edge, spin–orbit coupling mixes them, which can brighten a weak or forbidden transition, though not one that parity forbids, and can shrink the spread between polarisations.", "The onsets share the error of HSE06's gap. In our tests on 80 compounds of Cu or Ag, HSE06 missed the measured gap by 0.35 eV on average, and was usually too narrow.", "Coordinates of k are in the reciprocal axes of the conventional cell.", "The remaining notes are on the crystal's structure and ground state.", "r²SCAN puts Cu's and Ag's filled d levels too high, so such a compound's gap is typically 0.8 to 1.5 eV too narrow, and can close."], "caution": "Some of these results are doubtful; see the notes after them.", "values": {"refractive_index_at_long_wavelengths": 2.07, "electronic_permittivity": 4.27, "refractive_index_at_589_nm": 2.14, "refractive_index_at_589_nm_by_polarisation": {"along a": 2.22, "along b": 2.08, "along c": 2.12}, "birefringence_at_long_wavelengths": 0.113, "birefringence_at_589_nm": 0.144, "abbe_number": 19, "onset_of_direct_absorption_at_1_per_μm_eV": 3.51, "onset_above_band_gap_eV": 0.72, "onset_of_direct_absorption_at_10_per_μm_eV": 4.14, "direct_absorption_at_589_nm_per_μm": 0, "efficiency_of_an_ideal_solar_cell_0.5_μm_thick_by_direct_absorption_percent": 2.0}, "structure": {"cell": {"a": 5.569, "b": 5.88, "c": 7.238}, "sites": [["Tl", "2a", 0, 0, 0], ["Ag", "4j", 0, 0.5, 0.285], ["P", "2c", 0, 0, 0.5], ["O", "8k", 0.1612, 0.1532, 0.3772]], "relaxed_in": "r²SCAN", "starting_structure": "a calculated one from the Alexandria database"}, "ground_state": {"method": "r²SCAN", "program": "dft", "energy_above_hull_meV_per_atom": 0, "magnetic_order": "none"}, "notes_on_the_results": {"notes": ["Every transition is moved up by 1.00 eV, which makes the least direct gap 2.99 eV, as in HSE06. The band gap in HSE06 is 2.79 eV, and without phonons nothing is absorbed between the two.", "The transition across r²SCAN's least direct gap, at the zone-boundary point k = (0.5, 0, 0.5), is weak: its Kane energy 2|p|²/m is 0.10 eV, as a mean over polarisations (0.29 along a, 0.00 along b and 0.00 along c). The first transition at that point whose mean Kane energy is 1 eV or more lies 0.73 eV higher.", "Direct absorption that is under 1 per μm, but can still matter in a thick piece, begins at the least direct gap of 2.99 eV.", "Some polarisation reaches 1 per μm at 3.10 eV, and at 3.58 eV all of them do, a spread of 0.48 eV. By axis, it is first reached at 3.10 eV along a, 3.58 eV along b and 3.48 eV along c. In between, the strongest absorption falls back to 1.1 per μm, at 3.49 eV.", "Up to 10 eV, the mean ε₂, smoothed by 0.1 eV, has peaks of 4.1 at 5.2 eV and 4.4 at 7.6 eV.", "Sunlight (AM1.5G) offers 3.2 mA/cm² above the band gap of 2.79 eV, of which a film 500 nm thick on a mirror, with no reflection at its front, absorbs 0.9 by direct transitions. With only the radiative loss of a perfect absorber with that gap, a film's efficiency would be 2.0%.", "Spin–orbit coupling, which is left out, narrows the least direct gap by 0.10 eV, and may move the onsets by as much."]}, "run_times": {"this_property": ["HSE06 single point with band energies (8 atoms, 108 k-points, bands at 3 k-points): 22 s on 16 vCPUs (Intel Xeon).", "r²SCAN single point with independent-particle optics (8 atoms, 5×5×5 k-mesh, 66 bands, k·p interpolation between the k-points): 37 s on 4 vCPUs (Intel Xeon).", "r²SCAN single point with independent-particle optics (8 atoms, 5×5×5 k-mesh, 1 k-point for the optics, 13 empty bands): 14 s on 4 vCPUs (Intel Xeon).", "Together these used 9.3 vCPU-minutes."]}}